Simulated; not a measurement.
{"formula": "SrZr2Pt2", "space_group": "I4/mmm", "property": "orbital make-up of the electronic states", "method": {"name": "r²SCAN, with Löwdin's projections of the states", "program": "our DFT code", "known_error": "In our tests on 61 crystals, our DFT code and VASP agreed within 0.05 eV on a centre and 1 point on a share nine times in ten, but another choice of orbitals often changes a share by 10 to 60% of itself, and typically moves a centre by 0.1 eV, or by 0.3 for an early metal's d and 0.7 for a metal's p."}, "notes": ["Our DFT code projects the states on free atoms' orbitals, made orthogonal by Löwdin's method, and our own script averages over energy, so counts and shares are approximate.", "A shell's centre is the mean energy of the middle 80% of its filled states, over all its element's atoms, and its marks are the means around their 10% and 90% points. Its count includes its share of the bonds, so a formally empty shell has one too.", "Energies are from the Fermi level, and states are counted down to −12 eV, or −17 for Zr 4d. A shell may have gaps between its marks, so its centre is a mean and needn't be a level. Weight in a distant band can pull a mark far out, and the centre too.", "Densities of states are of both spins, and are converged to about 5%, except beside narrow peaks and in dips. Those at the Fermi level are averaged over about 0.1 eV, so beside a steep edge they take in its tail.", "The rest of the states lies in shells that aren't named, such as most elements' outer s, or in no orbital, as between the atoms. Most metals' empty p shells aren't projected on, so their neighbours' counts and shares take in part of that weight.", "The empty d shell of Sr is projected on for the shares, and not for the counts.", "The d shell of Sr is wide enough to take in part of the neighbours' states, so its weight at the Fermi level can be too high.", "These states are calculated without spin–orbit coupling, which would split Pt 5d."], "structure": {"cell": {"a": 4.69, "c": 10.824}, "sites": [["Sr", "2a", 0, 0, 0], ["Zr", "4d", 0, 0.5, 0.25], ["Pt", "4e", 0, 0, 0.3756]], "relaxed_in": "r²SCAN", "starting_structure": "a calculated one from the Open Quantum Materials Database"}, "values": {"filled_shells": {"Zr 4d": {"electrons_per_atom": 3.2, "centre_eV": -2.5, "lower_mark_eV": -4.9, "upper_mark_eV": -0.5}, "Pt 5d": {"electrons_per_atom": 8.9, "centre_eV": -4.26, "lower_mark_eV": -5.0, "upper_mark_eV": -3.2}}, "states_at_the_fermi_level_per_eV_per_atom": 0.52, "mean_states_per_eV_per_atom_in_ranges_from_the_fermi_level": {"−1.5 to 0 eV": 0.56, "−0.3 to 0 eV": 0.33, "0 to 0.3 eV": 0.68, "0 to 1.5 eV": 1.09}, "shares_at_the_fermi_level_percent": {"Zr 4d": 46, "Sr 4d": 21, "Pt 5d": 8, "the rest": 25}, "states_at_the_fermi_level_per_eV_per_atom_of_its_element": {"Sr 4d": 0.54, "Zr 4d": 0.59, "Pt 5d": 0.11}}, "ground_state": {"method": "r²SCAN", "program": "our DFT code", "energy_above_hull_meV_per_atom": 69, "magnetic_order": "none"}, "notes_on_the_results": {"notes": ["Within 1.5 eV of the Fermi level the density of states, per eV and atom and averaged over about 0.1 eV, is highest (1.77) at +1.20 eV. Within 1.5 eV of the Fermi level it is lowest (0.28) at −0.25 eV."]}, "run_times": {"this_property": ["Our DFT code, r²SCAN single point with density of states, 2 runs (5 atoms, 8×8×8 k-mesh, 15×15×15 k-mesh for the density of states): 34 to 42 s each on 4 vCPUs.", "Of these, the runs added for the analysis of the shells (methods run: r²SCAN) used 2.3 vCPU-minutes.", "Of these, the runs added for the analysis of the Fermi level (methods run: r²SCAN) used 2.8 vCPU-minutes.", "A calculation may also rest on runs that weren't added for it."]}}